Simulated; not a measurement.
{"formula": "K2Cu2HgCl6", "space_group": "C2/m", "property": "Bader charges", "method": {"name": "r²SCAN+rVV10, with Bader's analysis of the density", "program": "our DFT code", "known_error": "In our tests on over 100 crystals, our DFT code's and VASP's mean charges of an element differed by 0.01 e in the median, and by about 0.3 e at most, in perchlorates, where our DFT code's match a calculation with all the electrons."}, "notes": ["Sites are numbered by element in the order of the structure's list, and are given only where an element's atoms differ by 0.05 e or more.", "A Bader charge is not an oxidation state: in a salt it's usually smaller, and in an alloy it also counts how the atoms share the space.", "Our own script averages the atoms' charges, and gives any maximum of the density on a bond between two like atoms of a non-metal or metalloid to those atoms.", "The values leave out spin–orbit coupling.", "The remaining notes are on the crystal's structure and ground state.", "r²SCAN binds monovalent Cu in halides too weakly against divalent Cu and the metal, by 0.3 to 0.5 eV for each Cu atom in our tests against measurement. So it makes the real CuCl, CuBr and CuI unstable, and halides with less Cu too stable.", "r²SCAN+rVV10 puts Cu's and Ag's filled d levels too high, so such a compound's gap is typically 1 to 2 eV too narrow, and can close."], "structure": {"cell": {"a": 12.635, "b": 7.162, "c": 7.16, "beta": 119.72}, "sites": [["K", "4i", 0.2326, 0, 0.7023], ["Cu", "4i", 0.4486, 0, 0.2922], ["Hg", "2a", 0, 0, 0], ["Cl", "4i", 0.2491, 0, 0.1468], ["Cl", "8j", 0.0574, 0.2494, 0.3084]], "relaxed_in": "r²SCAN+rVV10", "starting_structure": "a calculated one from the Alexandria database"}, "values": {"mean_charges_e": {"K": 0.88, "Cu": 0.61, "Hg": 0.9, "Cl": -0.65}, "charges_of_unlike_sites_e": {"Cl1": -0.68, "Cl2": -0.63}, "mean_basin_volumes_Å3": {"K": 22.5, "Cu": 15.3, "Hg": 20.5, "Cl": 30.9}}, "ground_state": {"method": "r²SCAN+rVV10", "program": "our DFT code", "energy_above_hull_meV_per_atom": 53, "magnetic_order": "none"}, "run_times": {"this_property": ["Our DFT code, r²SCAN+rVV10 single point with Bader charges (11 atoms, 144 k-points): 8 s on 16 vCPUs (Intel Xeon)."]}}